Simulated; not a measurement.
{"step": "MoO2(acac)2* → MoO2(acac)* + acac*", "covered_by": "O*, 13 in the cell, or 7.8 a nm²", "abbreviations": {"acac": "acetylacetonate, C5H7O2"}, "face": "Mo(321)", "about": "Part of a network of reactions for the thermal atomic layer deposition of Mo on itself. The slab was cut from the crystal at rev-vdW-DF2's lattice (a = 3.149 Å), and is 8.2 Å thick, with its lowest 45% of atoms held. It has narrow (110) terraces, between close-packed steps. In rev-vdW-DF2's tests of this slab with Cl, CO and an adatom, a finer k-mesh than the energies' moved an energy of adsorption by up to 0.02 eV (0.9%), a wider cell (where the site was the same) by 0.010 eV (0.5%), and more held layers by 0.007 eV (0.4%), where the percentages are of those energies' mean size.", "method": "Plane-wave PAW DFT in our DFT code. rev-vdW-DF2 made the structures and vibrations, from starts that learned potentials proposed, and r²SCAN+rVV10, optB88-vdW and RPBE are single points on those structures. optB88-vdW is close kin to rev-vdW-DF2, so their agreement shows little. RPBE has no dispersion, so it binds large fragments too weakly, to the slab and to each other. A star marks what is adsorbed. Energies are electronic, with no zero-point energy unless they say so. PET-MAD ran with D3 dispersion. The slab is Mo99, with its lowest 45 atoms held, in a cell of 1.67 nm² by 27.5 Å, with a dipole correction. Its k-mesh is 2×2 shifted for structures and 2×2 shifted for energies, which are extrapolated from a Gaussian smearing of 0.2 eV. Each energy had a search for lower electronic states. rev-vdW-DF2's also tested for a magnet, and the other methods have spin only where it found one. In a bond or a structure the slab's atoms are marked (s) and the layer's (l), and z is from the slab's highest atom under the layer alone. Atoms count as bonded within 1.22 times the sum of their covalent radii plus 0.1 Å, and hollows of different stacking aren't told apart. Wavenumbers are with the slab held still, so by the reduced mass the stretch of a bond to one of its atoms is too low, by up to about half where that atom is much the lighter. The layer is held still too, so the stretch of a heavy atom's bond to one of its light atoms can be several times too low. The layer's copies are spectators, and whatever the equation names is added to them. Every structure has that same count, which stay whole on the slab but are arranged anew, and its energy is taken against the layer alone, as its own search arranged it, which needn't be the lowest way. What is added can squeeze the spectators into the rest of a small cell, which can cost more than on a wide face at this coverage. Only a metal atom that is added, bare or in a complex, may bond to spectators, and not if one of its ligands is their like. Any other bond to one counts as another species, and so as another step. Whether such a layer would form, or last at a process's temperature, isn't tested here. Each reactant and product is at its lowest found, in a cell of its own with the whole layer. But MoO2(acac)2* was sought by landing the free molecule, so a lower form may lie behind a barrier. A path may pass through such a form, and the values still count from the given one.", "the_layer_alone_in_rev-vdW-DF2": {"copies_by_their_bonds": {"O to 3 Mo": 13}}, "search": "The learned potential PET-MAD began 64 scans, tried tops in 192 further arrangements of the spectators, and refined the lowest. DFT tried 1 of its lowest paths, and a lower one may exist. Moves between sites, of the spectators too, are taken to be faster than the step.", "known_errors": ["Against 15 barriers of small molecules on Ru, Rh, Ir and NiAl, derived from measurements (three are those of functionals that match molecular beams, one of them RPBE), the mean absolute error was 0.41 eV (46% of the mean size) in rev-vdW-DF2, 0.50 (55%) in r²SCAN+rVV10, 0.35 (39%) in optB88-vdW and 0.16 (18%) in RPBE. On average rev-vdW-DF2 put the 7 from the gas 0.56 eV (77%) too low, the 5 splittings on the surface 0.29 eV (31%) too low and the 3 recombinations 0.28 eV (22%) too high. In rev-vdW-DF2, 29 differences between them of over 0.2 eV (0.87 on average) were 58% off, and 86% had the right sign. So rev-vdW-DF2 missed our pass mark (0.2 eV and 25%, with differences under 50% off and 85% right in sign). RPBE met it. Trends between faces are barely tested. No measured case had a halogen, a precursor or a large ligand, or was on Mo or a silicide.", "In all 26 whole reactions that were checked against tabulated enthalpies (of metal halides, carbonyls and RuO₄), all four methods put the way from the gaseous precursor to the film too far uphill, by a mean 1.6 to 1.9 eV a molecule (47% to 57% of the mean size). Their spread doesn't show this error, and how it's shared among the steps is unknown.", "That check is of clean faces. Among spectators only two values were checked, water's binding among O on Ru and CO's barrier to burning among O on Rh (with 0.44 of a layer, against the measured 0.5), and the mean absolute error was 0.18 eV (20% of the mean size) in rev-vdW-DF2, 0.33 (37%) in r²SCAN+rVV10, 0.18 (21%) in optB88-vdW and 0.27 (30%) in RPBE. These are too few for a pass.", "A lower arrangement may exist. A fragment that is no step's reactant has seldom had such a start.", "Of 161 random states and tops on covered faces, a search twice as long from another seed found one lower by over 0.1 eV for 29 (18%), by 1.12 eV at most, and only a higher one for 25. It found one for 1 of the 2 that had none.", "In 14 random cases with no spin in the narrower cells, VASP's r²SCAN+rVV10 gave the saddles' heights over their two ends within 0.008 eV of this program's on average (1.0% of their mean size), and 0.04 eV at worst."], "outcome": "The top is a saddle that was converged on DFT's forces, with a negative curvature along its mode. DFT relaxations from its two sides gave the structures before and after it. Those could stop at 0.05 eV/Å, so either may be a shelf and no true minimum. It's the highest point of a path of several stages, not all of which DFT followed. The reactants are still whole on both sides of this saddle, so it only changes how they're bound. A further search went on from there towards the products, and its top lies 1.38 eV lower in rev-vdW-DF2.", "top_above_the_reactants_eV": {"covered": {"rev-vdW-DF2": 0.92, "r²SCAN+rVV10": 1.15, "optB88-vdW": 1.04, "RPBE": 1.22, "range": "0.30 eV, 28% of their mean size (0.23 eV without RPBE)"}}, "top_above_the_free_molecule_eV": {"covered": {"rev-vdW-DF2": -2.64, "r²SCAN+rVV10": -3.19, "optB88-vdW": -2.81, "RPBE": 0.39, "range": "3.58 eV, 159% of their mean size (0.55 eV without RPBE)", "signs": "differ, but only by RPBE's"}}, "entrance": "PET-MAD pressed the molecule through the layer onto the slab and lifted it off in several ways, and DFT relaxed only the highest point of the lowest one or two, with the height of its centre held and springs that keep its bonds from stretching far, which can raise it. A point whose layer then moved by over 0.8 Å is passed over, so the easiest way in may be lower. It lay 2.5 Å from the slab, and at -0.58 eV against the free molecule in rev-vdW-DF2. So no clear barrier over the gas was seen, but the potential may hide one further in.", "rates": {"about": "By transition-state theory, at kT/h over the highest in free energy of the top and the two sides, with no tunnelling, diffusion or count of equivalent paths. Where two fragments meet, a constant is per site, and is to be multiplied by both coverages. The adsorbate's atoms vibrate harmonically on a rigid slab, with imaginary modes and those under 50 cm⁻¹ raised to that, which understates the entropy of what is loosely bound. They leave out the layer's own vibrations and the entropy of its arrangements. The products apart have no energy here, so no rise to them is counted.", "°C": [200, 300, 400], "forward": {"rev-vdW-DF2_zero_point_change_to_the_top_eV": -0.05, "rev-vdW-DF2_prefactor_over_the_top_at_300_°C_per_s": "7.9e+12", "log10_rate_constant_per_s": {"rev-vdW-DF2": [3.6, 5.2, 6.4], "r²SCAN+rVV10": [1.1, 3.2, 4.6], "optB88-vdW": [2.3, 4.1, 5.5], "RPBE": [0.4, 2.6, 4.1], "range": [3.2, 2.6, 2.3], "range_without_RPBE": [2.5, 2.0, 1.8]}}, "from_the_gas": {"about": "Of an ideal gas that is trapped at every collision, and then either leaves or takes this step, on 15 sites a nm². It assumes a free way to where the path begins, which may be a ready hole in the layer, so the real chance may be orders of magnitude lower.", "collisions_per_site_and_s_at_10_Pa": [4500.0, 4100.0, 3700.0], "log10_chance_per_collision_if_the_way_in_is_free": {"rev-vdW-DF2": [0.0, 0.0, 0.0], "r²SCAN+rVV10": [0.0, 0.0, 0.0], "optB88-vdW": [0.0, 0.0, 0.0], "RPBE": [-11.9, -11.1, -10.6], "range": [11.9, 11.1, 10.6], "range_without_RPBE": [0.0, 0.0, 0.0]}}}, "in_rev-vdW-DF2": {"apart": {"MoO2(acac)2*": "O to 2 Mo; O to 3 Mo"}, "along_the_path": {"before": {"eV_against_the_top_on_the_structures_mesh": -0.69, "parting_Mo1–O7_Å": 2.05, "bonded": "Mo to 3 Mo; C to 1 Mo (×2); O to 2 Mo (×2); O to 3 Mo"}, "top": {"eV_against_the_top_on_the_structures_mesh": 0.0, "parting_Mo1–O7_Å": 2.06, "bonded": "Mo to 3 Mo; O to 2 Mo (×2); O to 3 Mo"}, "after": {"eV_against_the_top_on_the_structures_mesh": -0.05, "parting_Mo1–O7_Å": 2.04, "bonded": "Mo to 3 Mo; O to 2 Mo (×2); O to 3 Mo"}}, "at_the_top": {"bonds_to_the_slab_Å": {"Mo1–Mo(s)": [2.62, 2.78, 2.88], "O15–Mo(s)": [2.16, 2.21], "O30–Mo(s)": [2.09, 2.11, 2.2], "O31–Mo(s)": [1.97, 2.06]}, "own_bonds_Å": {"C2–C6": 1.5, "Mo1–O7": 2.06, "C6–O7": 1.3, "C6–C8": 1.41, "C8–C10": 1.39, "C10–C11": 1.49, "C10–O15": 1.33, "C16–C20": 1.5, "Mo1–O21": 2.06, "C20–O21": 1.29, "C20–C22": 1.41, "C22–C24": 1.39, "C24–C25": 1.5, "Mo1–O29": 2.04, "C24–O29": 1.3, "Mo1–O30": 2.04, "Mo1–O31": 2.07}, "bader_charge_e": -1.68, "bader_charges_e": {"Mo1": 1.7, "C2": 0.02, "C6": 0.7, "O7": -1.15, "C8": -0.03, "C10": 0.63, "C11": 0.02, "O15": -1.2, "C16": 0.01, "C20": 0.74, "O21": -1.11, "C22": -0.02, "C24": 0.71, "C25": 0.03, "O29": -1.12, "O30": -1.09, "O31": -1.03}, "work_function_eV": {"the_layer_alone": 4.84, "with_it": 3.77}, "wavenumbers_cm-1": "116i 37 46 49 56 67 77 97 106 108 109 121 124 131 158 163 174 180 192 218 233 257 259 273 303 313 370 381 394 417 426 444 483 488 503 514 525 533 580 593 613 636 659 782 783 907 921 928 936 986 998 1000 1003 1005 1007 1013 1014 1153 1171 1238 1261 1288 1335 1342 1347 1347 1351 1360 1408 1409 1410 1413 1419 1421 1429 1443 1487 1502 1524 2921 2922 2932 2948 2977 2978 2998 3002 3044 3046 3049 3053 3100 3117", "to_the_nearest_spectators_Å": ["H17–O(l) 2.28", "H4–O(l) 2.69", "O31–O(l) 2.89"], "structure_Å": "Mo1 0.00 0.00 1.60; C2 -2.95 -2.66 3.34; H3 -2.08 -3.15 3.82; H4 -3.23 -3.29 2.48; H5 -3.79 -2.63 4.05; C6 -2.57 -1.30 2.85; O7 -1.55 -1.27 2.04; C8 -3.29 -0.15 3.24; H9 -4.03 -0.29 4.03; C10 -3.12 1.14 2.75; C11 -3.80 2.34 3.32; H12 -4.53 2.74 2.60; H13 -4.32 2.11 4.26; H14 -3.06 3.14 3.49; O15 -2.40 1.37 1.66; C16 4.11 0.16 3.04; H17 4.54 0.71 2.18; H18 4.57 0.52 3.97; H19 4.34 -0.90 2.88; C20 2.62 0.36 3.04; O21 1.99 -0.22 2.08; C22 2.01 1.10 4.07; H23 2.66 1.58 4.80; C24 0.63 1.14 4.30; C25 0.07 1.83 5.50; H26 0.85 2.19 6.18; H27 -0.53 2.69 5.16; H28 -0.62 1.16 6.03; O29 -0.25 0.56 3.54; O30 0.51 -1.44 0.24; O31 0.46 2.01 1.50; Mo(s) -1.26 -1.02 -0.79; Mo(s) 1.25 0.19 -0.87; Mo(s) -0.98 1.86 0.03; Mo(s) -3.29 0.61 -0.16; Mo(s) 0.88 -2.69 -1.53; Mo(s) 1.40 3.04 0.11; O(l) 5.29 1.20 0.08; O(l) -4.08 -4.15 0.08; O(l) 3.21 2.74 0.99"}}, "notes": ["On the clean face's lowest proposed path DFT found no saddle, as it only falls towards the products, so there is no top to compare.", "MoO2(acac)2* is bound differently on the clean face (Mo to 6 Mo; O to 2 Mo (×3); C to 1 Mo; C to 3 Mo; H to 1 Mo; C to 2 Mo; O to 3 Mo), so the two faces' values are of unlike states."], "doubts": ["Some of these results are doubtful; see the notes after them."], "notes_on_the_results": {"doubts": ["In rev-vdW-DF2 1 of 5 starts of MoO2(acac)2* on the clean face didn't stay as they were. The lowest of those became MoO(acac)2* + O*, 1.25 eV above the given state, which may be short-lived."]}, "run_times": ["a search for a fragment's layers with the learned potential PET-MAD (139 atoms): 3,742 s on 16 vCPUs (AMD EPYC).", "anneals by molecular dynamics, and relaxations with a learned potential, and not DFT (112 atoms): 107 s on one shared H100.", "relaxations with a learned potential, and not DFT (112 atoms): 1 s on one shared H100.", "rev-vdW-DF2 relaxation of a slab in our DFT code, 4 runs (112 atoms): 113 to 196 s each on 16 vCPUs (AMD EPYC).", "rev-vdW-DF2 single point on a slab in our DFT code, with a search for lower electronic states, 4 runs (112 to 143 atoms): 52 to 1,635 s each on 16 vCPUs (AMD EPYC, Intel Xeon).", "a search for a fragment's poses with the learned potential PET-MAD (130 atoms): 2,681 s on 16 vCPUs (Intel Xeon).", "a search for a step's saddles with the learned potential PET-MAD, 3 runs (130 to 143 atoms): 2,887 to 8,127 s each on 16 vCPUs (AMD EPYC, Intel Xeon).", "a search for a fragment's poses among spectators with the learned potential PET-MAD (143 atoms): 2,840 s on 16 vCPUs (Intel Xeon).", "rev-vdW-DF2 search for a saddle and its ends in our DFT code, with the learned potential PET-MAD choosing the steps, 2 runs (143 atoms): 2,153 to 2,884 s each on 16 vCPUs (AMD EPYC, Intel Xeon).", "r²SCAN+rVV10 single point on a slab in our DFT code, with a search for lower electronic states, 2 runs (112 to 143 atoms): 417 to 495 s each on 16 vCPUs (Intel Xeon).", "optB88-vdW single point on a slab in our DFT code, with a search for lower electronic states, 2 runs (112 to 143 atoms): 109 to 132 s each on 16 vCPUs (Intel Xeon).", "RPBE single point on a slab in our DFT code, with a search for lower electronic states, 2 runs (112 to 143 atoms): 57 to 92 s each on 16 vCPUs (AMD EPYC, Intel Xeon).", "rev-vdW-DF2 force constants of an adsorbate by finite differences in our DFT code, 6 runs (143 atoms): 1,128 to 2,010 s each on 16 vCPUs (AMD EPYC, Intel Xeon)."]}